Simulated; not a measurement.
{"formula": "Ru(SO4)2", "space_group": "C2/m", "property": "magnetic ground state among collinear orders", "method": {"name": "r²SCAN+rVV10", "program": "dft", "known_error": "On insulators without a U in our tests, it told rightly whether a magnet has a net moment or is an antiferromagnet in 124 of 135, missed measured ordered moments by 0.4 μB on average, and gave an order to 9 of 22 that really have none. Its competing phases and elements may have used one too. Put on one zero, their energies agreed within 0.13 meV per atom in nine of ten, but about one magnetic run in fifty ended in another state."}, "notes": ["The moments are spins alone, and a site's is that within a sphere whose radius is about 0.4 of its atom's shortest bond. That holds only a third to three quarters of a 4d or 5d ion's spin.", "A label such as O1 counts that element's sites, in the structure's order.", "Without a U, the gap in r²SCAN+rVV10 of a compound with moments on an open d shell can be several times too narrow."], "caution": "Some of these results are doubtful; see the notes after them.", "values": {"magnetic_order": "antiferromagnetic", "kind_of_order_is_decided_in_this_method": true, "net_moment_μB_per_formula_unit": 0.0, "site_moments_μB": {"Ru": [1.1, -1.1], "O1": [0.05, -0.05], "O3": [0.03, -0.03]}, "list_of_orders": [{"order": "the ground state's order (spins opposed in all of the Ru–Ru pairs at 4.60 Å and all at 5.73 Å)", "energy_meV_per_magnetic_atom": -42}, {"order": "spins opposed in all of the Ru–Ru pairs at 4.60 Å and half at 5.73 Å", "energy_meV_per_magnetic_atom": -41}, {"order": "spins opposed in all of the Ru–Ru pairs at 4.60 Å and none at 5.73 Å", "energy_meV_per_magnetic_atom": -41}, {"order": "spins opposed in none of the Ru–Ru pairs at 4.60 Å and all at 5.73 Å", "energy_meV_per_magnetic_atom": -1.5}, {"order": "parallel spins", "energy_meV_per_magnetic_atom": 0}]}, "structure": {"cell": {"a": 9.357, "b": 6.588, "c": 4.616, "beta": 100.52}, "sites": [["Ru", "2a", 0, 0, 0], ["S", "4i", 0.1994, 0, 0.6599], ["O", "4i", 0.1654, 0, 0.3277], ["O", "4i", 0.352, 0, 0.7527], ["O", "8j", 0.1182, 0.1757, 0.773]], "relaxed_in": "r²SCAN+rVV10", "starting_structure": "a calculated one from the Alexandria database"}, "ground_state": {"method": "r²SCAN+rVV10", "program": "dft", "energy_above_hull_meV_per_atom": 17}, "notes_on_the_results": {"notes": ["By their coarse meshes of k-points, the list's energies can be several meV off.", "Spins are opposed in all of the Ru–Ru pairs at 4.62 Å and in all at 5.72 Å.", "This is the lowest state found from 11 collinear starts. The list's distances and energies, per Ru, are from rougher runs with fewer k-points, on the structure relaxed from parallel spins. With the two compared states relaxed and with the full k-points, this state lies 43 meV per Ru below parallel spins. The list leaves out further states, from −0.7 up.", "The ground state leaves out spin–orbit coupling, which is strong on Ru, and can change or remove the moments, and with them the order and any gap."]}}